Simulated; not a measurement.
{"material": "amorphous Ca₀.₇Y₀.₃O₁.₁₅ on 4H-SiC", "family": "amorphous insulators on GaN and silicon carbide", "design": {"channel": "4H-SiC", "host": "Ca", "guest": "Y", "share": 0.3, "nitrogen": 0}, "what": "one cell of amorphous Ca₀.₇Y₀.₃O₁.₁₅", "formula": "Ca33Y14O54", "method": "Quenched from the melt with the learned potential PET-MAD, which also gave the vibrations, and relaxed with its cell in r²SCAN (our DFT code). The gap with vibrations is from one snapshot, so its difference from the gap at rest is noisy. A gap is at Γ. It passes over one filled level for every 20 anions, and up to as many empty ones that are spread over fewer than ten atoms. The optical permittivity is from r²SCAN in VASP.", "check_against_measurements": {"summary": "Barriers for holes were compared with 18 photoemission values from three groups, mostly of simple oxides on GaN. A change of insulator within one group's values was 0.63 eV off, against 1.03 eV for predicting no change, but among the metal oxides alone it was hardly better than predicting no change. Barriers for electrons failed the same check (1.6 eV off, no better than no change), and oxynitrides, the interface's own dipole and the other properties are unchecked.", "properties": {"barrier for holes": {"bar": "missed, with an error in a change of 0.63 eV, where 0.5 was allowed and predicting no change gives 1.03", "least_change_taken_as_resolved": "0.65 eV"}}, "failed": {"barrier for electrons": "an error in a change of 1.63 eV, against a bar of 0.50 and 1.60 for predicting no change"}}, "known_limit": "Against 12 measured cases on GaN and SiC, ten of this method's conduction edges were within about 0.8 eV, as often high as low. MgO's was about 3 eV too low, and that of an oxide of Al and Ti 1.5 eV too high. So a change in the barrier for electrons between insulators was no better than predicting none.", "caveats": ["By our own rule, a cell is partly crystallised if its cations' strongest Bragg peak is over half a perfect crystal's. Glassy ones have 0.15 to 0.4 of it, and some lie between.", "The hybrid's gaps of these glasses can miss those of real films by about 2 eV either way. Silica's is 9.9 eV against a measured 8.9 (Afanas'ev and Stesmans, 2000), and MgO's barriers on GaN are 2.3 eV for holes and 0.1 for electrons, against a measured 1.2 and 2.8 (Supardan and colleagues, 2019)."], "quench_ps": 13.8, "partly_crystallised": false, "gap_ev": {"r2scan": 3.275, "hse06": 4.22, "dielectric_dependent_pbe0": 5.408, "dielectric_dependent_pbe0_with_vibrations": 5.269}, "cations": {"Ca": {"anions_around": 5.121, "median_bond_angstrom": 2.33}, "Y": {"anions_around": 5.214, "median_bond_angstrom": 2.233}}, "largest_force_left_ev_angstrom": 0.026, "structure_from_learned_potential": {"lattice_angstrom": [[11.94, 0.0, 0.0], [0.0, 11.94, 0.0], [0.0, 0.0, 11.94]], "sites_fractional": [["O", 0.3009, 0.6582, 0.1755], ["Ca", 0.7469, 0.0774, 0.7235], ["Ca", 0.8246, 0.6044, 0.6581], ["Y", 0.6855, 0.6705, 0.0097], ["Ca", 0.3715, 0.5385, 0.4712], ["O", 0.4973, 0.9277, 0.4112], ["O", 0.7889, 0.4999, 0.4942], ["Ca", 0.6855, 0.833, 0.2359], ["O", 0.3053, 0.8203, 0.9251], ["O", 0.0583, 0.9612, 0.3466], ["Ca", 0.4962, 0.588, 0.7639], ["O", 0.5984, 0.047, 0.846], ["O", 0.9909, 0.1792, 0.7772], ["O", 0.2849, 0.4295, 0.3473], ["Y", 0.3402, 0.0353, 0.4392], ["Ca", 0.6958, 0.4225, 0.8623], ["O", 0.5546, 0.4427, 0.2048], ["O", 0.2898, 0.0359, 0.7822], ["Ca", 0.3781, 0.7703, 0.3175], ["O", 0.6067, 0.4433, 0.694], ["O", 0.874, 0.7041, 0.8078], ["Ca", 0.5131, 0.1958, 0.9339], ["O", 0.5128, 0.4074, 0.4678], ["Y", 0.9007, 0.6209, 0.3972], ["O", 0.6831, 0.9357, 0.6021], ["O", 0.6508, 0.1987, 0.6203], ["Y", 0.9505, 0.093, 0.4287], ["O", 0.9768, 0.9742, 0.5688], ["O", 0.2851, 0.1757, 0.3338], ["O", 0.0974, 0.4618, 0.7456], ["Ca", 0.9772, 0.8434, 0.7089], ["Ca", 0.6141, 0.5469, 0.5375], ["Ca", 0.8916, 0.3675, 0.3662], ["O", 0.8152, 0.5188, 0.254], ["Y", 0.1705, 0.3062, 0.4102], ["O", 0.5037, 0.6693, 0.4371], ["O", 0.9026, 0.2526, 0.5239], ["Ca", 0.6385, 0.584, 0.3078], ["O", 0.8467, 0.9518, 0.8386], ["Ca", 0.7285, 0.1158, 0.2088], ["Y", 0.9841, 0.0661, 0.9181], ["O", 0.3425, 0.5097, 0.657], ["O", 0.0544, 0.6497, 0.9967], ["O", 0.0466, 0.4729, 0.4182], ["Ca", 0.9662, 0.5381, 0.8677], ["Ca", 0.9547, 0.8087, 0.9491], ["O", 0.9385, 0.7276, 0.5438], ["Y", 0.1986, 0.7476, 0.0531], ["Ca", 0.4538, 0.5627, 0.1038], ["Ca", 0.4569, 0.064, 0.7112], ["O", 0.4212, 0.2613, 0.779], ["Ca", 0.1342, 0.079, 0.6751], ["Ca", 0.2613, 0.3599, 0.7422], ["O", 0.8703, 0.0642, 0.0742], ["Ca", 0.9215, 0.6119, 0.1297], ["O", 0.3161, 0.9429, 0.2659], ["O", 0.039, 0.215, 0.313], ["Ca", 0.7122, 0.8247, 0.7652], ["Y", 0.2646, 0.8593, 0.7427], ["O", 0.2346, 0.6908, 0.4384], ["O", 0.1092, 0.1367, 0.0389], ["O", 0.1388, 0.7584, 0.6601], ["O", 0.6414, 0.6861, 0.6586], ["Ca", 0.8193, 0.872, 0.4887], ["Ca", 0.2345, 0.0159, 0.9611], ["O", 0.0959, 0.8928, 0.0795], ["O", 0.6641, 0.2899, 0.9896], ["Ca", 0.476, 0.909, 0.9224], ["O", 0.2302, 0.9528, 0.5571], ["Ca", 0.9631, 0.877, 0.2084], ["Ca", 0.6155, 0.0828, 0.463], ["Y", 0.5439, 0.8152, 0.5527], ["Ca", 0.1683, 0.0597, 0.2217], ["Ca", 0.1582, 0.5844, 0.6117], ["Ca", 0.1689, 0.579, 0.3025], ["O", 0.5851, 0.6889, 0.1629], ["O", 0.796, 0.0164, 0.3615], ["O", 0.8264, 0.7806, 0.0942], ["Y", 0.9992, 0.3228, 0.672], ["Ca", 0.4495, 0.317, 0.3157], ["O", 0.015, 0.6993, 0.2737], ["O", 0.5581, 0.5549, 0.9377], ["Ca", 0.971, 0.2162, 0.1367], ["O", 0.1646, 0.2637, 0.5958], ["O", 0.0871, 0.938, 0.8324], ["O", 0.4433, 0.1419, 0.5399], ["O", 0.6304, 0.8118, 0.9231], ["Ca", 0.7552, 0.347, 0.5989], ["Y", 0.1131, 0.8335, 0.4807], ["O", 0.7521, 0.7349, 0.3792], ["O", 0.4462, 0.8543, 0.7016], ["O", 0.6165, 0.9727, 0.1381], ["Y", 0.4614, 0.0365, 0.1982], ["O", 0.8057, 0.5166, 0.0015], ["O", 0.8158, 0.279, 0.2185], ["Ca", 0.7241, 0.9731, 0.9847], ["Y", 0.4991, 0.305, 0.6206], ["Y", 0.7147, 0.3955, 0.128], ["O", 0.406, 0.0654, 0.0302], ["O", 0.5572, 0.1594, 0.2906], ["O", 0.8549, 0.4291, 0.7407]]}, "structure_after_r2scan": {"lattice_angstrom": [[11.912, 0.221, 0.313], [0.221, 11.702, -0.396], [0.313, -0.396, 12.183]], "sites_fractional": [["O", 0.2996, 0.6497, 0.1652], ["Ca", 0.7264, 0.0843, 0.7249], ["Ca", 0.819, 0.6064, 0.6558], ["Y", 0.6796, 0.6834, 0.0222], ["Ca", 0.3681, 0.5401, 0.4844], ["O", 0.5202, 0.9184, 0.4139], ["O", 0.7893, 0.4964, 0.486], ["Ca", 0.6689, 0.8432, 0.2605], ["O", 0.2957, 0.8196, 0.9269], ["O", 0.0633, 0.943, 0.354], ["Ca", 0.4999, 0.5977, 0.7732], ["O", 0.5779, 0.0491, 0.8426], ["O", 0.9915, 0.188, 0.7521], ["O", 0.2952, 0.4257, 0.3508], ["Y", 0.3643, 0.0354, 0.4388], ["Ca", 0.6984, 0.4258, 0.8611], ["O", 0.5705, 0.4341, 0.1992], ["O", 0.2727, 0.0357, 0.788], ["Ca", 0.3965, 0.7538, 0.307], ["O", 0.6123, 0.4487, 0.6981], ["O", 0.8666, 0.7161, 0.8072], ["Ca", 0.4995, 0.2086, 0.9334], ["O", 0.5171, 0.4002, 0.4731], ["Y", 0.9019, 0.6115, 0.3886], ["O", 0.6815, 0.9358, 0.6042], ["O", 0.6535, 0.2048, 0.6184], ["Y", 0.9564, 0.0855, 0.4375], ["O", 0.9815, 0.9698, 0.5711], ["O", 0.3069, 0.1651, 0.3258], ["O", 0.0912, 0.4816, 0.7248], ["Ca", 0.9705, 0.8497, 0.7147], ["Ca", 0.6112, 0.5422, 0.5394], ["Ca", 0.8986, 0.3555, 0.3559], ["O", 0.8247, 0.5057, 0.2466], ["Y", 0.1798, 0.3003, 0.4033], ["O", 0.5049, 0.6622, 0.442], ["O", 0.9101, 0.2571, 0.5146], ["Ca", 0.6457, 0.5803, 0.308], ["O", 0.8295, 0.9691, 0.8281], ["Ca", 0.7322, 0.1027, 0.2205], ["Y", 0.9623, 0.0899, 0.8936], ["O", 0.3718, 0.497, 0.6642], ["O", 0.0484, 0.6704, 0.9926], ["O", 0.0502, 0.4674, 0.4134], ["Ca", 0.961, 0.557, 0.8594], ["Ca", 0.9381, 0.8372, 0.9653], ["O", 0.9442, 0.7108, 0.5444], ["Y", 0.1949, 0.7513, 0.0583], ["Ca", 0.4615, 0.5515, 0.1045], ["Ca", 0.4388, 0.0689, 0.7169], ["O", 0.4101, 0.2674, 0.7856], ["Ca", 0.1449, 0.0886, 0.667], ["Ca", 0.2549, 0.3793, 0.7372], ["O", 0.8702, 0.0343, 0.0596], ["Ca", 0.9216, 0.6072, 0.1219], ["O", 0.3417, 0.9291, 0.268], ["O", 0.0536, 0.1911, 0.3159], ["Ca", 0.7021, 0.833, 0.7701], ["Y", 0.2556, 0.8541, 0.7561], ["O", 0.2338, 0.6816, 0.4348], ["O", 0.0819, 0.1673, 0.9994], ["O", 0.1384, 0.7681, 0.655], ["O", 0.6403, 0.6902, 0.6585], ["Ca", 0.8262, 0.866, 0.4945], ["Ca", 0.2136, 0.032, 0.9669], ["O", 0.1083, 0.9141, 0.1093], ["O", 0.6712, 0.2795, 0.9742], ["Ca", 0.462, 0.9122, 0.9173], ["O", 0.2442, 0.9604, 0.5456], ["Ca", 0.9585, 0.8634, 0.2244], ["Ca", 0.6218, 0.0821, 0.4714], ["Y", 0.5458, 0.813, 0.5571], ["Ca", 0.1823, 0.0284, 0.2465], ["Ca", 0.1102, 0.5954, 0.5811], ["Ca", 0.1785, 0.571, 0.2949], ["O", 0.5723, 0.6918, 0.181], ["O", 0.8093, 0.0059, 0.3614], ["O", 0.8197, 0.7736, 0.1103], ["Y", 0.0003, 0.3316, 0.6578], ["Ca", 0.4662, 0.3207, 0.3186], ["O", 0.0179, 0.6838, 0.2641], ["O", 0.5596, 0.5617, 0.942], ["Ca", 0.9797, 0.1604, 0.1467], ["O", 0.1723, 0.2666, 0.5829], ["O", 0.0708, 0.9386, 0.8479], ["O", 0.4469, 0.1421, 0.5528], ["O", 0.6245, 0.8201, 0.9315], ["Ca", 0.7566, 0.3484, 0.5944], ["Y", 0.1265, 0.8391, 0.4861], ["O", 0.7558, 0.7346, 0.3809], ["O", 0.4397, 0.8522, 0.7094], ["O", 0.6162, 0.9744, 0.1428], ["Y", 0.4561, 0.0498, 0.1949], ["O", 0.8027, 0.5184, 0.999], ["O", 0.8255, 0.2615, 0.2083], ["Ca", 0.7028, 0.997, 0.9807], ["Y", 0.4954, 0.3167, 0.6307], ["Y", 0.7336, 0.3826, 0.1171], ["O", 0.3956, 0.0765, 0.0338], ["O", 0.5632, 0.1519, 0.3054], ["O", 0.8537, 0.4373, 0.7348]]}, "run_times": ["r²SCAN and HSE06 on the channel's crystal in our DFT code (8 atoms): 8 s on 16 vCPUs (Intel Xeon).", "melt, quench and vibrations of the glass with PET-MAD, 6 runs (101 atoms): 681 to 1,760 s each on 4 vCPUs (AMD EPYC, Intel Xeon).", "r²SCAN relaxation of the glass in our DFT code, 6 runs (101 atoms): 188 to 1,106 s each on 16 vCPUs (Intel Xeon).", "levels of the glass in our DFT code, once with HSE06 and twice with dielectric-dependent PBE0, 6 runs (101 atoms): 273 to 957 s each on 16 vCPUs (Intel Xeon).", "melt and quench of the insulator on the channel with PET-MAD, 10 runs (281 atoms): 476 to 1,694 s each on 16 vCPUs (AMD EPYC, Intel Xeon).", "r²SCAN relaxation of the stack in our DFT code, 10 runs (377 atoms): 290 to 853 s each on 16 vCPUs (Intel Xeon)."]}